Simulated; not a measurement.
{"formula": "Gd(SeO3)Cl", "space_group": "Pnma", "property": "lattice thermal conductivity", "of": {"temperature_K": 300}, "method": {"name": "the phonons' Boltzmann equation with three-phonon, four-phonon and isotope scattering but none by spins, and wave-like tunnelling between branches, on forces from r²SCAN", "program": "The DFT code, phono3py 4.13 and FourPhonon 1.3, with our own scripts for the force constants", "known_error": "In our test of r²SCAN near 300 K on 44 crystals that are bonded in three dimensions, it lay typically 13% above single crystals' measured values and 50% above polycrystals', and one in ten was off by a factor of 2. None of those was a metal or a magnet, or held hydrogen."}, "notes": ["The crystal is taken as perfectly ordered, and any mixing of its elements on one kind of site, as in a solid solution, would usually lower the conductivity, and greatly if their masses differ widely.", "The conductivity is a mean over directions, for the perfect lattice as it is at 0 K, whether or not that survives to this temperature.", "The force constants were fitted to the forces in 58 randomly displaced supercells, with Born charges found by perturbation theory with PBEsol, on the crystal as relaxed in that.", "The forces are those of the antiferromagnetic state that was calculated, at 0 K. Heat that the spins carry is left out, and so is their scattering of phonons. That scattering would lower the lattice's part, above all where the spins are disordered. In our test at 300 K, MnF₂, MnO and MnTe, and NiO and Fe₂O₃ with a U, came out at 0.7 to 1.4 times their measured conductivities, but Cr₂O₃ at 3.4 times.", "The strongest bonds set the cubic forces' share, which says little of a loosely held atom.", "The carriers' medians are weighted by the heat that each mode carries, and that of the free path needn't be the product of the other two. These medians follow whichever modes still carry the heat, so more scattering can raise them.", "The carriers' speed along a direction is only its part that way, and the figures that name no direction are of the mean.", "Branches are counted from the lowest at each wavevector.", "The phonons' mesh has 245 wavevectors, and a listed mode's share of the heat is that of all its equivalent wavevectors together. The modes nearest Γ also stand for the longer waves that the mesh misses, so their shares, and those of the lowest frequencies, depend on the mesh. The four-phonon rates are sampled at random, so the lifetime and share of a mode that is scattered mostly that way can be far off.", "Tunnelling between branches is in the conductivity, and is left out of the shares of the heat and of the medians.", "An element's sites are numbered in the order in which the structure lists them.", "The heat capacity and the diffusivity too are the vibrations' alone.", "Wavevectors q are in the reciprocal axes of the conventional cell.", "The remaining notes are on the crystal's structure and ground state.", "The gap in r²SCAN is typically 20 to 30% too narrow, by our tests.", "r²SCAN can choose the wrong magnetic order, or give one to a crystal that really has none."], "caution": "The crystal's structure or ground state is in some doubt; see the notes after the results.", "structure": {"cell": {"a": 7.345, "b": 7.043, "c": 8.9}, "sites": [["Gd", "4c", 0.1072, 0.25, 0.0389], ["Se", "4c", 0.2122, 0.25, 0.6318], ["Cl", "4c", 0.4416, 0.25, 0.1828], ["O", "4c", 0.2514, 0.25, 0.817], ["O", "8d", 0.1425, 0.5745, 0.0693]], "relaxed_in": "r²SCAN", "starting_structure": "a calculated one from the Materials Project"}, "values": {"conductivity_W_per_m_K": 1.8, "conductivity_by_axis_W_per_m_K": {"a": 0.93, "b": 2.9, "c": 1.6}, "isotopically_pure_conductivity_W_per_m_K": 1.8, "conductivity_in_100_nm_grains_W_per_m_K": 1.5, "conductivity_by_axis_within_one_100_nm_grain_W_per_m_K": {"a": 0.77, "b": 2.4, "c": 1.3}, "frequency_below_which_heat_is_carried_in_100_nm_grains_cm-1": {"50%": 44, "90%": 180}, "percent_of_heat_by_the_lowest_three_branches_in_100_nm_grains": 59, "lattice_thermal_diffusivity_mm2_per_s": 1.0, "isochoric_heat_capacity_MJ_per_m3_K": 1.76, "heat_carriers": {"median_free_path_nm": 17, "median_speed_km_per_s": 2.2, "median_lifetime_ps": 5.9, "percent_of_heat_capacity_that_carries_half_the_heat": 1.1}, "heat_carriers_along_the_best_direction": {"median_speed_km_per_s": 2.2, "median_lifetime_ps": 5.6, "percent_of_heat_capacity_that_carries_half_the_heat": 0.67}, "heat_carriers_along_the_worst_direction": {"median_speed_km_per_s": 1.5, "median_lifetime_ps": 8.0, "percent_of_heat_capacity_that_carries_half_the_heat": 0.35}, "frequency_below_which_heat_is_carried_cm-1": {"50%": 42, "90%": 154}, "percent_of_heat_by_frequency_cm-1": {"0 to 50": 71, "50 to 100": 12, "100 to 150": 6, "150 to 200": 3, "200 to 250": 2, "250 to 300": 0, "over 300": 5}, "percent_of_heat_by_branch": {"1": 19, "2": 26, "3": 21, "4": 7, "5": 1, "6": 1, "7 to 72": 25}, "modes_that_carry_the_most_heat": [{"branch": 3, "at": "q = (1/7, 1/7, 0)", "equivalent_wavevectors": 4, "frequency_cm-1": 39, "speed_km_per_s": 5.2, "lifetime_ps": 10, "percent_of_heat": 3.9}, {"branch": 2, "at": "q = (0, 1/7, 0)", "equivalent_wavevectors": 2, "frequency_cm-1": 13, "speed_km_per_s": 1.9, "lifetime_ps": 90, "percent_of_heat": 2.8}, {"branch": 3, "at": "q = (0, 1/7, 0)", "equivalent_wavevectors": 2, "frequency_cm-1": 39, "speed_km_per_s": 5.4, "lifetime_ps": 12, "percent_of_heat": 2.8}, {"branch": 2, "at": "q = (2/7, 1/7, 1/5)", "equivalent_wavevectors": 8, "frequency_cm-1": 40, "speed_km_per_s": 4.1, "lifetime_ps": 7.5, "percent_of_heat": 2.7}, {"branch": 2, "at": "q = (1/7, 0, 1/5)", "equivalent_wavevectors": 4, "frequency_cm-1": 18, "speed_km_per_s": 2.3, "lifetime_ps": 30, "percent_of_heat": 2.4}, {"branch": 2, "at": "q = (1/7, 1/7, 1/5)", "equivalent_wavevectors": 8, "frequency_cm-1": 38, "speed_km_per_s": 3.2, "lifetime_ps": 7.8, "percent_of_heat": 2.1}, {"branch": 2, "at": "q = (1/7, 1/7, 0)", "equivalent_wavevectors": 4, "frequency_cm-1": 22, "speed_km_per_s": 2.3, "lifetime_ps": 26, "percent_of_heat": 1.9}, {"branch": 1, "at": "q = (1/7, 1/7, 1/5)", "equivalent_wavevectors": 8, "frequency_cm-1": 20, "speed_km_per_s": 2.0, "lifetime_ps": 18, "percent_of_heat": 1.9}], "heat_capacity_weighted_anharmonic_linewidth_percent_of_frequency": 3.6, "that_linewidth_without_four_phonon_scattering_percent": 2.4, "cubic_forces_at_classical_thermal_displacements_percent_of_harmonic": 16, "four_phonon_percent_of_heat_carrying_phonons_scattering": 26, "tunnelling_percent_of_conductivity": 14}, "ground_state": {"method": "r²SCAN", "program": "dft", "energy_above_hull_meV_per_atom": 0, "magnetic_order": "antiferromagnetic", "kind_of_order_is_decided_in_this_method": false}, "notes_on_the_results": {"notes": ["The conductivity would be 36% higher without four-phonon scattering, and unchanged in the relaxation-time approximation.", "Our own correction for the longest sound waves, which phono3py's mesh samples poorly, gives 11% of the conductivity.", "The grains' walls are taken to scatter every phonon. The conductivity in grains includes 0.26 W/(m K) of tunnelling, which was calculated again with the walls' scattering added to the modes' widths. The values by axis within one grain include tunnelling.", "Tunnelling isn't calculated again for the mean values without four-phonon scattering and with one isotope of each element, but is held at 0.25 W/(m K).", "By the fitted force constants, the lowest optical mode at Γ is 38 cm⁻¹, moving the atoms mostly along b, with 44% of its kinetic energy on Gd, 36% on Se and 14% on O (13% on O2); and the lowest mode of the waves that double the cell, at q = (1/2, 0, 0), is 24 cm⁻¹, moving the atoms mostly along b, with 48% of its kinetic energy on Gd, 25% on Se, 14% on O (12% on O2) and 13% on Cl. Under 40 cm⁻¹ the fit can be off by tens of cm⁻¹, and can hide a weak instability. A mode can be low because its atoms are heavy, so these shares needn't show which atom is held most loosely.", "A separate calculation of its harmonic spectrum, by frozen waves, found no imaginary mode at its own wavevectors.", "The remaining notes are on the crystal's structure and ground state.", "The magnetic order is undecided, since the lowest states are too close to rank with confidence."]}, "run_times": {"this_property": ["Drawing of randomly displaced supercells: 2 s on 4 vCPUs (AMD EPYC).", "r²SCAN single point, 62 runs (spin-polarised): from 23 s (72 atoms, 4 k-points) to 98 s (120 atoms, 6 k-points) on 16 vCPUs (AMD EPYC), summing to 48 min.", "PBEsol single point (24 atoms, 24 k-points, spin-polarised): 23 s on 4 vCPUs (AMD EPYC).", "PBEsol single point (24 atoms, 96 k-points, spin-polarised): 20 s on 16 vCPUs (AMD EPYC).", "PBEsol relaxation (24 atoms, 24 k-points, spin-polarised, 7 steps): 26 s on 16 vCPUs (AMD EPYC).", "PBEsol single point with band energies, 3 runs (24 atoms, 96 k-points, spin-polarised): from 22 s (bands at 17 k-points) to 38 s (bands at 69 k-points) on 16 vCPUs (AMD EPYC), summing to 90 s.", "PBEsol DFPT permittivity and Born charges with their ground state (24 atoms, 24 k-points, further k-points of its own for the field's response, spin-polarised): 77 s on 16 vCPUs (AMD EPYC).", "phono3py and FourPhonon, phonon Boltzmann transport with three-phonon scattering and randomly sampled four-phonon processes, after a fit of force constants to given forces (24 atoms, 245 three-phonon q-points): 5.4 min on 16 vCPUs (AMD EPYC).", "Together these used 15 vCPU-hours."]}}